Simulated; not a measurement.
{"formula": "KTeOF3", "space_group": "P4_2/n", "property": "electronic permittivity and Born charges", "method": {"name": "HSE06 perturbation theory, with the ions held, on the structure from r²SCAN", "program": "dft", "known_error": "In our tests of HSE06 on 19 crystals without moments, the electronic permittivity was typically 2% from the measured one, and at worst 35% too low."}, "notes": ["The indices and the reflectance, at normal incidence, hold well below the gap and above the vibrations, and the polarisability is by Clausius and Mossotti's relation. A single permittivity is a mean over directions, and the single index and the reflectance follow from the mean electronic permittivity. The principal indices are listed lowest first, and the birefringence is their spread.", "Tensors have x along a and y in the plane of a and b, and a Born tensor is that of the atom at its site's listed position, with a row for each direction of the field. An element's sites are numbered in the structure's order.", "The structure's stability wasn't tested in HSE06.", "The values leave out spin–orbit coupling.", "The remaining notes are on the crystal's structure and ground state.", "The gap of a halide in r²SCAN is typically 25 to 35% too narrow, by our tests."], "values": {"electronic_permittivity": 2.46, "refractive_index": 1.57, "principal_refractive_indices": [1.552, 1.579, 1.579], "birefringence": 0.027, "reflectance_below_the_gap": 0.049, "electronic_polarisability_Å3_per_formula_unit": 7.85, "electronic_permittivity_tensor": [[2.49, 0, 0], [0, 2.49, 0], [0, 0, 2.41]], "born_charges_e": [{"site": "K1", "mean": 1.26, "tensor": [[1.28, -0.04, 0], [0.04, 1.28, 0], [0, 0, 1.21]]}, {"site": "K2", "mean": 1.22, "tensor": [[1.24, 0.08, 0], [-0.08, 1.24, 0], [0, 0, 1.18]]}, {"site": "K3", "mean": 1.27, "tensor": [[1.15, -0.04, 0.06], [-0.02, 1.25, -0.03], [-0.18, 0.07, 1.4]]}, {"site": "Te", "mean": 3.89, "tensor": [[4.01, -0.25, 0.49], [-0.2, 4.02, 0.58], [0.35, 0.52, 3.64]]}, {"site": "O", "mean": -1.53, "tensor": [[-1.78, 0.82, -0.25], [0.82, -1.38, 0.02], [-0.45, 0.19, -1.42]]}, {"site": "F1", "mean": -1.14, "tensor": [[-1.2, -0.46, 0.29], [-0.78, -1.5, 0.33], [0.34, 0.27, -0.73]]}, {"site": "F2", "mean": -1.2, "tensor": [[-1.6, 0.57, -0.01], [0.8, -1.35, 0.12], [-0.01, 0.04, -0.64]]}, {"site": "F3", "mean": -1.28, "tensor": [[-0.65, -0.17, -0.32], [-0.12, -1.04, -0.94], [-0.05, -0.54, -2.14]]}]}, "structure": {"origin_choice": 2, "cell": {"a": 10.078, "c": 7.896}, "sites": [["K", "2a", 0.25, 0.25, 0.25], ["K", "2b", 0.25, 0.25, 0.75], ["K", "4c", 0, 0, 0], ["Te", "8g", 0.0939, 0.6192, 0.0397], ["O", "8g", 0.004, 0.0304, 0.6506], ["F", "8g", 0.0105, 0.2356, 0.3918], ["F", "8g", 0.0692, 0.256, 0.9887], ["F", "8g", 0.1055, 0.6888, 0.2796]], "relaxed_in": "r²SCAN", "starting_structure": "a measured one from the Crystallography Open Database"}, "ground_state": {"method": "r²SCAN", "program": "dft", "energy_above_hull_meV_per_atom": 0, "magnetic_order": "none"}, "run_times": {"this_property": ["HSE06 single point (48 atoms, 4 k-points): 31 s on 16 vCPUs (Intel Xeon).", "HSE06 DFPT permittivity and Born charges with their ground state (48 atoms, 4 k-points, further k-points of its own for the field's response): 3.0 min on 32 vCPUs (Intel Xeon).", "Together these used 1.7 vCPU-hours."]}}